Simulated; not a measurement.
{"material": "amorphous La₂O₃", "defect": "interstitial H", "method": "These results are calculated by density functional theory, in the hybrid HSE06 unless a key names another functional. The film is modelled by 6 periodic cells, with no surface, which were chosen from 9 for a low energy and a wide gap. First the learned potential PET-MAD-S 1.6 quenched them from the melt at about 400 K/ps, with springs to keep hot anions from pairing. r²SCAN then aged each by keeping whichever of over 100 local disturbances lowered it, and r²SCAN+rVV10 relaxed it to zero stress. Plain r²SCAN then relaxed its atoms once more. Each site is a random hollow of a cell. The film only relaxes about the defect, and isn't melted or annealed with it, so an impurity that was there during growth may be bonded otherwise. The search can move the defect by a bond or more, and to another place at each charge. Our plane-wave PAW DFT code relaxed each charge at fixed volume and spin, first in r²SCAN (500 eV) from distorted starts and from the neighbouring charges' structures, and then in HSE06 (450 eV) from the best of those, at Γ. Spin–orbit coupling and zero-point motion are left out. Charged cells have Kumagai and Oba's correction, and vertical levels that of Gake et al., both in our own code, with the film's dielectric constants from perturbation theory in r²SCAN, at Γ in one to three of its cells.", "known_error": "In our tests, mostly on vacancies, H and main-group guests in oxides and nitrides, a site's thermodynamic level in HSE06 moved by 0.05 eV in VASP at the same structures (root mean square), by 0.2 in a cell four times as large, and by 0.2 with 60% more starts, which moved a mean of six sites by 0.1. Most hardly moved, and a few by 1 eV or more. Those starts moved HSE06's vertical levels by 0.4 eV, and formation energies in both HSE06 and r²SCAN by 0.2, apart from two sites in Si₃N₄. Where we compared them, HSE06's gaps of such cells lay from about 1.5 eV under measured ones (SiO₂ and AlN) to about 1 over (Nb₂O₅), so whether a level near an edge is in a real film's gap isn't settled.", "check_against_measurements": "In HSE06, eleven vertical levels in amorphous oxides were 0.9 eV from measured absorption, photoemission and detrapping energies (root mean square), which misses our bar of 0.6, though an absorption also has the attraction that these leave out. The error in a change was 1.2 eV, against 2.1 for predicting none. HSE06's thermodynamic levels in two silicate glasses failed against redox potentials in melts: under 80% of pairs were in order, and changes were worse than predicting none. A melt compensates each charge and these cells don't, and the errors follow the defect's charge, by about 1 eV for each unit.", "definitions": "A level is the Fermi level at which two relaxed charges are equal in energy, whatever barrier lies between them. A vertical level keeps the atoms of its first charge, and has no attraction between electron and hole. Each method's edges are its own highest filled and lowest empty levels of the same cell with nothing added. They can be tail states, and they and the film's own traps can lie on the miscoordinated atoms that a fast quench leaves. U is the level at which a charge gains an electron less that at which it loses one. It is given only at sites where every carrier is on or beside the defect, so its mean needn't be the difference of the mean levels. A carrier counts as spread if under about half of it lies in a sphere of 15 atoms' volume. So small a cell can't hold a shallow, hydrogen-like state. A state with no unpaired electron is spin-restricted. Each method has its own state of each charge, which is the lowest that it found, except that one with a spread carrier has to be 0.7 eV lower to count, and one with a carrier trapped elsewhere 0.5 eV. Charges that weren't tried can be lower, as the film itself can trap further carriers. A bond is any contact within 0.45 Å of the covalent radii's sum that no third atom bridges at over 80°. Formation energies have the Fermi level at the method's own valence edge, and exchange atoms with H₂ molecules. They leave out what the glass itself gained, where undoing the defect shows a gain. An atom's spin or share is that in its Voronoi cell.", "charges_tried": ["+1", "0", "−1"], "site": "10 of 12", "place_angstrom": [0.88, 10.74, -0.22], "the_host_cells_atoms_by_number_of_bonds_in_r2scan": {"La": {"5": 1, "6": 29, "7": 12}, "O": {"3": 2, "4": 48, "5": 13}}, "structure_before_relaxing_made_from_the_r2scan_host": {"lattice_angstrom": [[11.757, 0.444, 0.135], [0.454, 12.668, -0.64], [0.139, -0.635, 12.331]], "positions_angstrom": {"La1": [8.71, 5.43, 1.19], "La2": [9.55, 11.95, 7.87], "La3": [7.86, 2.36, 2.75], "La4": [1.95, 3.36, 6.98], "La5": [11.93, 8.4, 2.04], "La6": [4.25, 1.99, 0.21], "La7": [7.84, 1.66, 11.31], "La8": [10.74, 0.7, 5.07], "La9": [5.92, 7.7, 11.26], "La10": [7.96, 8.59, 8.49], "La11": [1.58, 0.22, 9.69], "La12": [5.89, 8.88, 5.01], "La13": [4.77, 3.44, 4.09], "La14": [8.48, 4.96, 9.33], "La15": [11.64, 6.86, 7.69], "La16": [9.58, 9.23, 5.08], "La17": [0.75, 4.05, 10.49], "La18": [1.77, 1.39, 3.23], "La19": [6.97, 2.6, 7.31], "La20": [8.02, 5.66, 5.15], "La21": [7.64, 12.29, 4.85], "La22": [10.27, 7.35, 11.23], "La23": [2.16, 4.77, 1.53], "La24": [5.25, -0.96, 9.1], "La25": [11.74, 10.65, 10.45], "La26": [5.3, 6.48, 2.18], "La27": [1.14, 10.42, 6.13], "La28": [3.4, 10.69, 11.77], "La29": [4.45, 4.34, 10.56], "La30": [5.99, 12.09, 1.92], "La31": [3.02, 10.23, 2.89], "La32": [3.41, 8.79, 8.27], "La33": [8.03, 10.83, 11.3], "La34": [2.44, 7.03, 4.78], "La35": [10.4, 11.67, 1.53], "La36": [8.1, 8.89, 1.88], "La37": [10.56, 2.59, 7.92], "La38": [-0.41, 4.47, 4.18], "La39": [3.42, 0.09, 6.18], "La40": [2.16, 7.85, -0.99], "La41": [11.33, 1.46, 12.9], "La42": [5.42, 6.02, 7.64], "O43": [1.22, 5.28, 5.9], "O44": [2.26, 9.37, 10.19], "O45": [12.27, 3.6, 2.28], "O46": [11.42, 0.79, 2.72], "O47": [8.13, 8.54, 11.21], "O48": [9.83, 7.42, 1.35], "O49": [8.14, 11.16, 1.25], "O50": [3.04, 2.19, 5.17], "O51": [7.15, 7.37, 3.6], "O52": [9.23, 4.46, 3.45], "O53": [9.61, 6.99, 8.87], "O54": [2.68, 3.68, -0.59], "O55": [0.21, 11.49, 8.22], "O56": [11.57, 2.82, 5.55], "O57": [4.14, 5.89, 12.44], "O58": [7.67, 10.12, 3.98], "O59": [8.8, 4.18, 7.06], "O60": [11.78, 2.26, 10.63], "O61": [3.45, 11.12, 7.32], "O62": [9.78, 4.99, 11.3], "O63": [6.14, 4.03, 8.84], "O64": [3.19, -0.22, 2.12], "O65": [0.87, 6.11, 3.08], "O66": [4.05, 6.95, 9.64], "O67": [11.14, 9.86, 0.01], "O68": [1.39, 9.01, 4.0], "O69": [4.2, 7.62, 6.37], "O70": [7.09, 7.39, 6.56], "O71": [13.69, 14.31, 7.12], "O72": [5.5, 10.52, 0.1], "O73": [5.76, 9.51, 9.17], "O74": [6.49, 4.34, 2.66], "O75": [6.12, 1.35, 4.09], "O76": [7.22, -0.28, 10.12], "O77": [0.99, 5.61, 12.44], "O78": [6.4, 1.03, 0.96], "O79": [5.87, 2.76, 11.55], "O80": [8.88, 1.02, 6.71], "O81": [3.78, -0.25, 10.81], "O82": [12.29, 7.08, 9.96], "O83": [5.61, 0.5, 7.2], "O84": [6.84, 6.63, 9.42], "O85": [1.34, 8.31, 6.98], "O86": [6.98, 7.05, 0.62], "O87": [3.42, 2.74, 2.22], "O88": [8.81, 0.43, 3.86], "O89": [9.71, -0.54, 12.38], "O90": [10.12, 6.95, 5.48], "O91": [10.69, 11.2, 5.74], "O92": [6.01, 4.39, 5.95], "O93": [0.95, -0.69, 11.87], "O94": [3.63, 5.39, 3.43], "O95": [8.66, 2.35, 9.26], "O96": [4.29, 8.31, 3.43], "O97": [7.96, 10.53, 6.83], "O98": [9.0, 3.03, 0.78], "O99": [5.02, 11.23, 4.12], "O100": [2.27, 9.46, 0.83], "O101": [10.22, 9.7, 2.94], "O102": [9.67, 10.15, 9.38], "O103": [11.62, 4.51, 8.41], "O104": [2.73, 4.11, 9.02], "O105": [1.92, 11.98, 4.32], "H106": [0.88, 10.74, -0.22]}}, "gap_in_hse06_ev": 4.81, "gap_in_r2scan_ev": 3.78, "levels": [{"charges": "+1/0", "above_valence_edge_in_hse06_ev": 4.1, "below_conduction_edge_in_hse06_ev": 0.71, "above_valence_edge_in_r2scan_ev": 3.3, "notes_on_hse06": ["Here a carrier lies mainly on the film's atoms beyond the defect's first neighbours at charge 0, in a trap that the film has anyway or that the defect made."]}, {"charges": "0/−1", "above_valence_edge_in_hse06_ev": 2.99, "below_conduction_edge_in_hse06_ev": 1.82, "above_valence_edge_in_r2scan_ev": 2.14, "notes_on_hse06": ["Here a carrier lies mainly on the film's atoms beyond the defect's first neighbours at charge 0, in a trap that the film has anyway or that the defect made."]}, {"charges": "+1/−1", "above_valence_edge_in_hse06_ev": 3.55, "below_conduction_edge_in_hse06_ev": 1.27, "above_valence_edge_in_r2scan_ev": 2.72}], "vertical_levels": [{"from_charge": "−1", "to_charge": "0", "above_valence_edge_in_hse06_ev": 0.34, "below_conduction_edge_in_hse06_ev": 4.47}], "states_in_hse06": [{"charge": "+1", "unpaired_electrons": 0, "carriers": "on or beside the defect", "lowest_of_the_charges_tried_at_fermi_levels": "below 3.55 eV", "formation_energy_in_hse06_ev": -3.28, "formation_energy_in_r2scan_ev": -2.45, "correction_included_in_hse06_ev": 0.08, "bonds_of_the_added_H": "O at 1.00, La at 2.63 Å", "other_minima": [{"uncorrected_energy_over_this_in_hse06_ev": 0.13, "unpaired_electrons": 0}], "unpaired_electrons_tried_in_either_method": [0], "starts": {"HSE06": 2, "r²SCAN": 16}, "largest_force_ev_per_angstrom": 0.043, "relaxed_positions_of_atoms_that_moved_over_0.15_angstrom": {"La5": [11.85, 8.26, 2.11], "La37": [10.44, 2.69, 7.79], "O57": [4.2, 6.02, 12.37], "O60": [11.85, 2.25, 10.78], "O67": [11.34, 9.85, 0.04], "O71": [13.87, 14.3, 7.15], "O100": [2.02, 9.51, 0.84], "H106": [1.12, 9.69, 0.45]}}, {"charge": "0", "unpaired_electrons": 1, "carriers": "some trapped elsewhere in the film", "formation_energy_in_hse06_ev": 0.82, "formation_energy_in_r2scan_ev": 0.86, "bonds_of_the_added_H": "O at 1.00, La at 2.64 Å", "atoms_with_most_spin": [{"atom": "La16", "spin": 0.24, "from_the_added_atom_angstrom": 5.7, "bonds": "O at 2.31, O at 2.38, O at 2.40, O at 2.44, O at 2.88 Å"}, {"atom": "La15", "spin": 0.14, "from_the_added_atom_angstrom": 6.0, "bonds": "O at 2.34, O at 2.35, O at 2.42, O at 2.44, O at 2.53, O at 2.98 Å"}, {"atom": "La10", "spin": 0.1, "from_the_added_atom_angstrom": 6.8, "bonds": "O at 2.33, O at 2.39, O at 2.44, O at 2.49, O at 2.51, O at 2.57, O at 2.99 Å"}], "other_minima": [{"uncorrected_energy_over_this_in_hse06_ev": 0.11, "unpaired_electrons": 1}, {"uncorrected_energy_over_this_in_hse06_ev": 0.7, "unpaired_electrons": 1, "carriers": "on or beside the defect"}], "unpaired_electrons_tried_in_either_method": [1], "starts": {"HSE06": 3, "r²SCAN": 21}, "largest_force_ev_per_angstrom": 0.015, "relaxed_positions_of_atoms_that_moved_over_0.15_angstrom": {"La5": [11.86, 8.25, 2.13], "La27": [1.01, 10.28, 6.13], "La28": [3.51, 10.74, 11.69], "La37": [10.44, 2.69, 7.81], "O47": [8.22, 8.54, 11.44], "O60": [11.86, 2.22, 10.75], "O67": [11.38, 9.86, 0.08], "O70": [7.19, 7.48, 6.49], "O71": [13.83, 14.31, 7.16], "O72": [5.42, 10.41, 0.19], "O73": [5.9, 9.58, 9.29], "O85": [1.52, 8.24, 7.0], "O90": [10.06, 6.85, 5.23], "O91": [10.62, 11.27, 5.59], "O95": [8.62, 2.52, 9.28], "O97": [7.83, 10.65, 6.88], "O100": [2.06, 9.49, 0.84], "O102": [9.63, 10.22, 9.55], "H106": [1.15, 9.68, 0.46]}}, {"charge": "−1", "unpaired_electrons": 0, "lowest_of_the_charges_tried_at_fermi_levels": "above 3.55 eV", "formation_energy_in_hse06_ev": 3.82, "formation_energy_in_r2scan_ev": 3.0, "correction_included_in_hse06_ev": 0.06, "bonds_of_the_added_H": "La at 2.31, La at 2.35, La at 2.43 Å", "unpaired_electrons_tried_in_either_method": [0], "starts": {"HSE06": 1, "r²SCAN": 15}, "largest_force_ev_per_angstrom": 0.011, "relaxed_positions_of_atoms_that_moved_over_0.15_angstrom": {"La37": [10.42, 2.7, 7.83], "O61": [3.54, 11.02, 7.23], "O62": [9.63, 5.02, 11.32], "O68": [1.47, 8.96, 4.15], "O71": [13.94, 14.27, 7.12], "O72": [5.65, 10.77, -0.13], "O100": [2.91, 9.37, 0.62], "H106": [0.75, 10.31, 2.02]}}]}